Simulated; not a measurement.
{"formula": "Cs2RbTlO3", "space_group": "C2/m", "property": "refractive index and optical absorption", "method": {"name": "r²SCAN+rVV10 by independent particles, moved to HSE06's gap, without excitons, local fields, phonons or spin–orbit coupling", "program": "dft", "known_error": "In our tests on 54 crystals with direct gaps over 1.2 eV, it missed the refractive index measured below the gap by 3% on average, while Abbe numbers were about a quarter too high, and absorption near the edge was often only half the measured."}, "notes": ["If p, d or f levels of Tl form a band edge, spin–orbit coupling mixes them, which can brighten a weak or forbidden transition, though not one that parity forbids, and can shrink the spread between polarisations.", "The onsets share the error of HSE06's gap. In our tests on 150 semiconductors to which it gave 1 to 4 eV, HSE06 missed the measured gap by 0.3 eV on average, and was up to about 1 eV too narrow in ionic ones.", "The remaining notes are on the crystal's structure and ground state.", "The gap in r²SCAN+rVV10 is typically 20 to 30% too narrow, by our tests."], "values": {"refractive_index_at_long_wavelengths": 1.9, "electronic_permittivity": 3.61, "refractive_index_at_589_nm": 1.98, "refractive_index_at_589_nm_by_polarisation": {"at 37° from c": 1.9, "at 48° from a": 2.02, "along b": 2.03}, "birefringence_at_long_wavelengths": 0.105, "birefringence_at_589_nm": 0.139, "abbe_number": 12, "onset_of_direct_absorption_at_1_per_μm_eV": 3.1, "onset_above_band_gap_eV": 0.09, "onset_of_direct_absorption_at_10_per_μm_eV": 3.53, "direct_absorption_at_589_nm_per_μm": 0, "efficiency_of_an_ideal_solar_cell_0.5_μm_thick_by_direct_absorption_percent": 3.4}, "structure": {"cell": {"a": 8.043, "b": 12.088, "c": 7.105, "beta": 101.2}, "sites": [["Cs", "4g", 0, 0.1898, 0], ["Cs", "4i", 0.3695, 0, 0.167], ["Rb", "4h", 0, 0.2477, 0.5], ["Tl", "4i", 0.1874, 0, 0.6421], ["O", "4i", 0.0827, 0, 0.327], ["O", "8j", 0.1911, 0.3521, 0.2436]], "relaxed_in": "r²SCAN+rVV10", "starting_structure": "a calculated one, made by putting other elements into a structure from the Materials Project or the Crystallography Open Database and relaxing it with the learned potential PET-OMat"}, "ground_state": {"method": "r²SCAN+rVV10", "program": "dft", "energy_above_hull_meV_per_atom": 14, "magnetic_order": "none"}, "notes_on_the_results": {"notes": ["Every transition is moved up by 0.92 eV, which makes the least direct gap 3.07 eV, as in HSE06. The band gap in HSE06 is 3.02 eV, and without phonons nothing is absorbed between the two.", "The transition across r²SCAN+rVV10's least direct gap, at Γ, is weak: its Kane energy 2|p|²/m is 0.60 eV, as a mean over polarisations. No transition at that point up to 3.0 eV higher has a mean Kane energy of 1 eV.", "Some polarisation reaches 1 per μm at 3.08 eV, and at 3.21 eV all of them do, a spread of 0.13 eV. The first polarisation lies nearly perpendicular to the bc plane and the last at 10° from c, 83° apart.", "Up to 10 eV, the mean ε₂, smoothed by 0.1 eV, has 5 peaks, of which the lowest in energy and the most prominent are 3.5 at 3.9 eV, 2.3 at 5.5 eV, 2.6 at 6.7 eV and 2.6 at 8.3 eV.", "Sunlight (AM1.5G) offers 1.8 mA/cm² above the band gap of 3.02 eV, of which a film 500 nm thick on a mirror, with no reflection at its front, absorbs 1.4 by direct transitions. With only the radiative loss of a perfect absorber with that gap, a film's efficiency would be 3.4%."]}, "run_times": {"this_property": ["HSE06 single point with band energies (14 atoms, 30 k-points, bands at 4 k-points): 15 s on 16 vCPUs (AMD EPYC).", "r²SCAN+rVV10 single point with independent-particle optics (14 atoms, 60 k-points, 121 bands, k·p interpolation between the k-points): 41 s on 4 vCPUs (AMD EPYC).", "r²SCAN+rVV10 single point with independent-particle optics (14 atoms, 60 k-points, 1 k-point for the optics, 25 empty bands): 26 s on 4 vCPUs (AMD EPYC).", "Together these used 8.5 vCPU-minutes."]}}